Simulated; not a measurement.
{"formula": "V2O5", "space_group": "Cmcm", "property": "point defect", "of": {"defect": "Tb on V's site"}, "method": {"name": "r²SCAN+rVV10 supercell at one k-point, searched from several starting structures in PBEsol, corrected for its size, and set against HSE06's band edges, with the 4f electrons of Tb held in the core, as many as Tb³⁺ has", "program": "VASP 6.6.1, with our DFT code for the band edges and the permittivity, and pydefect 0.10.1 for the correction", "known_error": "This sort of defect wasn't checked systematically, but donors' levels deeper than 0.1 eV were 0.4 eV from measured ones on average, and anion vacancies' 0.6 eV; any level at which the 4f shell of Tb gains or loses an electron is missing, and so is any charge that needs one; formation energies were 0.5 eV off for Schottky and Frenkel pairs, nearly all in halides, and a like calculation of neutral oxygen vacancies was 0.8 eV off."}, "notes": ["Charges from +2 to −2 were calculated, in a supercell of 70 atoms whose images lie 9.7 Å apart. There, at one mean-value k-point, away from Γ, VASP relaxed 14 defect structures with PBEsol, and then, with r²SCAN+rVV10, the best at each charge that the defect held. A relaxation stops, often at its first step in the second functional, once it is predicted to gain under 4 meV more in the first or 8 meV in the second, and that gain is counted. One that runs out of steps may have up to 50 meV left. The size correction (after Kumagai and Oba) uses a static permittivity of 3.4 to 17.3 by axis.", "Only the nearest neighbours are listed, so longer bonds may be left out.", "The remaining notes are on the crystal's structure and ground state.", "In our tests on thirteen oxides of pentavalent V, the gap in r²SCAN was from 13% narrower than the measured one to 30% wider, and more often wider."], "caution": "Some of these results are doubtful; see the notes after them.", "values": {"stable_charges": null, "transition_levels": null}, "structure": {"cell": {"a": 3.529, "b": 9.737, "c": 11.371}, "sites": [["V", "8f", 0, 0.2031, 0.1047], ["O", "4c", 0, 0.2706, 0.25], ["O", "8f", 0, 0.0433, 0.1197], ["O", "8f", 0, 0.2506, 0.5682]], "relaxed_in": "r²SCAN+rVV10", "starting_structure": "a calculated one from the Alexandria database"}, "ground_state": {"method": "r²SCAN+rVV10", "program": "our DFT code", "energy_above_hull_meV_per_atom": 58, "magnetic_order": "none"}, "notes_on_the_results": {"notes": ["The band edges are HSE06's, by our DFT code, 3.7 eV apart. Aligned by the mean electrostatic potential, HSE06's valence-band top lies 0.62 eV below r²SCAN+rVV10's, and its conduction-band bottom 0.63 eV above r²SCAN+rVV10's, whose gap is 2.46 eV with the supercell's settings. Unless it is said below, a deep level stays put while those edges move, so its depth changes by that edge's shift.", "The defect's levels aren't settled, since at a charge of +2 the whole cell rearranged. Started from the same rearrangement, the perfect supercell gains nothing that matters in PBEsol, so the rearrangement is the defect's own, and reaches too far for this cell.", "The study goes on without counting those runs of the defect, so none of the numbers below is settled. That leaves no calculated state at a charge of +2, though one there may be stable. It may lie far lower, so any formation energy below may be far too high, and any charge beyond those that were calculated is a guess. As the Fermi level rises through the gap, the defect's charge goes from +1 to −2. (+1/−2) lies 2.22 eV above the valence-band top and 1.48 eV below the conduction-band bottom. It takes more than one electron at once (negative U), and there the charge 0 lies 0.11 eV higher and −1 lies 0.20 eV higher.", "At a charge of −2, it has 6 O at 2.18 to 2.42 Å, where V had 5 O at 1.57 to 2.02 Å, and lies 0.5 Å off the site, and one O atom has moved 1.2 Å away from the defect's site. At a charge of +1, with one unpaired electron and 89% of the atoms' spin on two O, it has 7 O at 2.24 to 2.43 Å, where V had 5 O at 1.57 to 2.02 Å, and lies 1.9 Å off the site, and one O atom has moved 1.3 Å off its site, and two O have formed a bond of 1.36 Å.", "Formation energy, not settled: 2.52 eV with the Fermi level in mid-gap (0.67 eV at the valence-band top and −0.06 eV at the conduction-band bottom), with chemical potentials, counted from the elements at 0 K, of −11.27 eV for Tb and −8.16 eV for V, in equilibrium with solid V₃O₇ from the Materials Project and solid TbVO₄ from the Materials Project. By these energies the crystal can't form from O₂ at 1000 K and 1 bar (−1.10 eV for O), so the growth that needs the least of that gas is taken, whether or not it is the best. Where the energy is below zero, the defect would form until it had moved the Fermi level. The competing phases have Tb only as trivalent, so a real phase with another valence could raise the defect's least cost.", "At a charge of −2 the defect can capture a hole from the valence-band top, which frees 2.03 eV. Its luminescence isn't settled, since its levels aren't, so these numbers are only for information. The atoms then move, by 3.3 amu^½ Å in mass-weighted distance, and give 0.73 eV to phonons, so the emission peaks at 1.30 eV. Of that relaxation, 0.10 eV is the correction for the cell's size, mostly for the ions' polarisation beyond it. The motion and its forces are only those within the cell. By the forces that set off that motion, the phonons' mean energy is 50 meV, and so the Huang–Rhys factor is 15. That makes the band 0.45 eV wide at half its height in the cold, and 0.52 eV at 300 K. The two states' parabolas cross 0.58 eV up, which is the classical barrier to capture without light. Any error in HSE06's gap passes into these energies. This capture is at the level (−1/−2), 2.03 eV above the valence-band top and 1.67 eV below the conduction-band bottom. That isn't among the levels above, since the state at a charge of −1 misses being stable by 0.20 eV where it comes nearest. In that state, with one unpaired electron and 70% of the atoms' spin on two O, it has 6 O at 2.17 to 2.41 Å, where V had 5 O at 1.57 to 2.02 Å, and lies 0.5 Å off the site, and one O atom has moved 1.2 Å away from the defect's site.", "At a charge of +2, 0 and −2 at least one starting structure didn't settle, or rearranged the whole cell, and is left out. The 4f electrons of Tb are held in the core, so any band edge, level or trapping that they would bring is left out.", "These further numbers aren't settled. A state at a charge of +2 isn't counted, since the whole cell rearranged. If it is counted, then by r²SCAN+rVV10's own states, at +2, +1, 0, −1 and −2, (+2/+1) lies 1.29 eV above the valence-band top.", "The remaining notes are on the crystal's structure and ground state.", "The crystal lies 58 meV per atom above another structure of this formula, one from our own calculations in space group P4/n.", "Another structure of this formula, a measured one (COD 2020756) in space group Pmmn, lies 44 meV per atom below the crystal."]}, "run_times": {"this_property": ["Our DFT code, r²SCAN single point, 2 runs (14 atoms): 4 s (48 k-points) and 14 s (192 k-points) on 4 vCPUs (AMD EPYC).", "Our DFT code, r²SCAN single point with band energies, 4 runs (14 atoms, 48 k-points): from 6 s (bands at 10 k-points) to 15 s (bands at 77 k-points) on 4 vCPUs (AMD EPYC), summing to 40 s.", "Our DFT code, HSE06 single point with band energies (14 atoms, 54 k-points, bands at 5 k-points): 76 s on 16 vCPUs (AMD EPYC).", "Our DFT code, r²SCAN single point with band energies (14 atoms, 96 k-points, bands at 4 k-points): 9 s on 4 vCPUs (AMD EPYC).", "Our DFT code, r²SCAN DFPT Γ-point phonons, permittivity and Born charges with their ground state (14 atoms, 80 k-points, further k-points of its own for the field's response): 30 s on 16 vCPUs (Intel Xeon).", "pydefect, finite-size charge corrections, 16 runs: 2 to 4 s each on 4 vCPUs (AMD EPYC), summing to 41 s.", "Its runs, timed or not, include those on the perfect crystal, and any on an element, but not those behind its hull of competing phases."]}}